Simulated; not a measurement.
{"material": "amorphous Be₀.₈Al₀.₂O₁.₁ on monolayer MoS₂", "family": "amorphous insulators on monolayer channels", "design": {"channel": "MoS2", "host": "Be", "guest": "Al", "share": 0.2, "nitrogen": 0}, "what": "one periodic stack of amorphous Be₀.₈Al₀.₂O₁.₁ and monolayer MoS₂, with two interfaces", "formula": "Al16Be64Mo12H8O92S24", "method": "A stack is periodic, with one perfect trigonal prismatic sheet of 12 formula units between the two faces of a film of the insulator. The film was melted and quenched alone by the learned potential PET-MAD, with every mass set to 25 u, and four hydrogens on each face, which extra anions balance (two H₂O in an oxide). Restraints kept it within 21 Å, the anions apart, and each hydrogen on an anion near its face. That potential, with D3's dispersion, laid the sheet on the film and set the stack's height. Then r²SCAN+rVV10 relaxed its atoms for up to about eight steps at Γ, and r²SCAN at one other k-point lined up the sheet and the film's middle by the potentials at their atoms. The insulator's edges are medians over 6 cells of the glass alone, which PET-MAD quenched and r²SCAN relaxed. They are from PBE0 with 1/ε∞ of exact exchange, in one snapshot of PET-MAD's zero-point and 300 K vibrations. The sheet is cut from the 2H crystal, as r²SCAN+rVV10 relaxes that. Its edges are the free sheet's in HSE06, each moved as spin–orbit coupling moves r²SCAN's. The code is our DFT code, but for the crystal, the spin–orbit shifts and the glass's ε∞, which are VASP's.", "check_against_measurements": {"summary": "This method failed its check, against 20 barriers for holes by photoemission on MoS₂ and WS₂ of one or more layers. A change of insulator was 1.31 eV off (root mean square), where 0.5 was allowed and predicting no change gives 1.28. The values were 1.0 eV off, and the worst, one each of TiO₂ and ZnO, 2.5 eV. Three changes of channel on silica were 0.95 eV off, against 0.57. Six conduction edges by internal photoemission were from 0.4 eV too low to 1.4 eV too high. These figures are from before hydrogen was tethered to the anions in the melt. The channel's gap, which the barrier for electrons subtracts, is unchecked, as are the density, the permittivity and the bonds.", "properties": {}}, "caveats": ["The barriers rest on the dipoles of the film's faces, which the potential and the assumed amount of hydrogen set, and the standard errors leave that out. The potential feels no long-range field, and nothing keeps a film unpolarised. So a stack's barriers are for the film's middle, between faces whose own can differ by 2 eV. An insulator that is grown on a sheet may meet it quite differently, and its screening of the sheet's gap isn't included.", "A stack has a gap if r²SCAN gives it over 0.3 eV at its one k-point. The others are averaged in, and the mean is unsound if they are the majority.", "By our own rule, a cell is partly crystallised if its cations' strongest Bragg peak is over half a perfect crystal's. Glassy ones have 0.15 to 0.4 of it, and some lie between.", "The hybrid's gaps of these glasses can miss those of real films by about 2 eV either way. Silica's is 9.9 eV against a measured 8.9 (Afanas'ev and Stesmans, 2000).", "The quick quench leaves defects in some films, such as molecules of water, or silicon with under four anions."], "this_stack": {"electron_barrier_ev": 3.981, "hole_barrier_ev": 1.932, "r2scan_gap_at_one_k_point_ev": 1.784}, "mean_of_all_stacks": {"electron_barrier_ev": 3.667, "hole_barrier_ev": 2.246, "percent_with_a_gap": 100.0}, "partly_crystallised": false, "strongest_bragg_peak_of_the_cations": 0.216, "closest_pair_across_without_hydrogen": {"atoms": "S–O", "angstrom": 2.96}, "hydrogens_on_no_anion": 0, "oxygens_with_two_or_more_hydrogens": 0, "quench_ps": 14.7, "structure_from_learned_potential": {"lattice_angstrom": [[11.0, 0.0, 0.0], [-5.5, 9.526, 0.0], [0.0, 0.0, 24.636]], "sites_fractional": [["Mo", 0.1748, 0.6607, 0.0621], ["S", 0.8418, 0.3264, 0.0012], ["S", 0.8408, 0.3287, 0.1253], ["Mo", 0.341, 0.9935, 0.0627], ["S", 0.0077, 0.6604, 0.9994], ["S", 0.0084, 0.661, 0.1255], ["Mo", 0.1771, 0.1606, 0.0629], ["S", 0.8415, 0.827, 0.9994], ["S", 0.8405, 0.8257, 0.1259], ["Mo", 0.3418, 0.4936, 0.062], ["S", 0.0088, 0.1604, 0.0014], ["S", 0.0096, 0.16, 0.1257], ["Mo", 0.5071, 0.8259, 0.0618], ["S", 0.1742, 0.4932, 0.9993], ["S", 0.1771, 0.496, 0.1255], ["Mo", 0.5079, 0.3269, 0.0627], ["S", 0.1752, 0.9939, 0.9995], ["S", 0.1746, 0.9937, 0.126], ["Mo", 0.6744, 0.6594, 0.0621], ["S", 0.3418, 0.3267, 0.9993], ["S", 0.3423, 0.3284, 0.1258], ["Mo", 0.8402, 0.9919, 0.0632], ["S", 0.5081, 0.6596, 0.9986], ["S", 0.5081, 0.6603, 0.125], ["Mo", 0.6732, 0.1589, 0.0631], ["S", 0.3409, 0.8275, 0.999], ["S", 0.3412, 0.8265, 0.1248], ["Mo", 0.8408, 0.495, 0.0626], ["S", 0.508, 0.1601, 0.9997], ["S", 0.5073, 0.1603, 0.1261], ["Mo", 0.0082, 0.8271, 0.0626], ["S", 0.6738, 0.4922, 0.9993], ["S", 0.6743, 0.4944, 0.1257], ["Mo", 0.0095, 0.3283, 0.0636], ["S", 0.675, 0.9937, 0.9995], ["S", 0.6721, 0.9909, 0.1255], ["Be", 0.7529, 0.6639, 0.7262], ["O", 0.5517, 0.8626, 0.3333], ["O", 0.989, 0.5973, 0.6102], ["Be", 0.43, 0.2852, 0.4011], ["O", 0.3776, 0.2933, 0.5138], ["Be", 0.7314, 0.5951, 0.8246], ["O", 0.4954, 0.4318, 0.4261], ["Al", 0.8079, 0.454, 0.4751], ["Be", 0.421, 0.0458, 0.5689], ["Be", 0.3391, 0.8926, 0.6587], ["Be", 0.2364, 0.4973, 0.3737], ["O", 0.3252, 0.0939, 0.7995], ["O", 0.7613, 0.3342, 0.5916], ["Be", 0.3126, 0.2249, 0.8122], ["Be", 0.6819, 0.0149, 0.3459], ["Al", 0.9951, 0.1932, 0.2608], ["Be", 0.8316, 0.0717, 0.8458], ["O", 0.177, 0.9885, 0.2965], ["O", 0.1144, 0.3975, 0.7912], ["O", 0.1107, 0.2915, 0.5229], ["O", 0.3964, 0.9807, 0.3435], ["O", 0.0418, 0.3851, 0.2445], ["Be", 0.3788, 0.167, 0.4919], ["O", 0.4381, 0.9524, 0.7229], ["O", 0.9737, 0.5633, 0.8129], ["Al", 0.98, 0.4388, 0.7713], ["O", 0.4123, 0.3076, 0.6584], ["O", 0.812, 0.5992, 0.8816], ["O", 0.9801, 0.1784, 0.8754], ["Be", 0.0302, 0.6758, 0.4556], ["Be", 0.5419, 0.9139, 0.5889], ["O", 0.1574, 0.3058, 0.6871], ["O", 0.386, 0.0444, 0.6284], ["Be", 0.3004, 0.3268, 0.3122], ["O", 0.3603, 0.6264, 0.4129], ["O", 0.0277, 0.8656, 0.6296], ["Be", 0.757, 0.1441, 0.4445], ["Be", 0.4406, 0.5239, 0.5754], ["Al", 0.6857, 0.6834, 0.62], ["O", 0.4952, 0.797, 0.5345], ["O", 0.7917, 0.9624, 0.3657], ["O", 0.9771, 0.5552, 0.5029], ["Be", 0.5959, 0.7305, 0.5348], ["Be", 0.5182, 0.4389, 0.4931], ["Be", 0.2762, 0.3121, 0.6418], ["O", 0.5204, 0.5716, 0.5212], ["Be", 0.5317, 0.9318, 0.8479], ["Be", 0.4891, 0.9443, 0.3013], ["O", 0.5357, 0.8198, 0.8131], ["O", 0.8132, 0.3753, 0.3231], ["O", 0.8393, 0.1102, 0.5505], ["O", 0.9275, 0.154, 0.4469], ["O", 0.8593, 0.2032, 0.6821], ["O", 0.698, 0.4344, 0.8124], ["O", 0.6414, 0.6825, 0.3762], ["Be", 0.6868, 0.1978, 0.8673], ["Be", 0.8215, 0.1735, 0.7454], ["Al", 0.0562, 0.0093, 0.5912], ["Be", 0.7957, 0.9563, 0.4354], ["Be", 0.0854, 0.3161, 0.4656], ["O", 0.8167, 0.3438, 0.8824], ["O", 0.4322, 0.3505, 0.8377], ["Be", 0.4083, 0.0618, 0.8429], ["O", 0.0875, 0.8373, 0.4757], ["O", 0.5086, 0.7276, 0.7104], ["O", 0.1862, 0.778, 0.6766], ["O", 0.9725, 0.9633, 0.7347], ["Be", 0.0636, 0.746, 0.6386], ["O", 0.3929, 0.8934, 0.4551], ["Al", 0.5335, 0.8715, 0.7448], ["O", 0.8076, 0.2933, 0.7721], ["Be", 0.8383, 0.4839, 0.8512], ["O", 0.6013, 0.6221, 0.8302], ["O", 0.9368, 0.0393, 0.6324], ["O", 0.6836, 0.0568, 0.8623], ["O", 0.7742, 0.444, 0.6951], ["Be", 0.9266, 0.957, 0.3335], ["Be", 0.1894, 0.6507, 0.7038], ["O", 0.2041, 0.5877, 0.5533], ["Al", 0.896, 0.4299, 0.6474], ["O", 0.6597, 0.5094, 0.6148], ["Be", 0.6966, 0.4312, 0.5725], ["O", 0.5436, 0.1905, 0.8617], ["O", 0.2461, 0.6798, 0.771], ["Be", 0.1351, 0.6609, 0.3596], ["O", 0.8514, 0.8506, 0.4481], ["Be", 0.2481, 0.9075, 0.4832], ["Be", 0.7939, 0.9751, 0.5894], ["Al", 0.7402, 0.1957, 0.548], ["O", 0.214, 0.1629, 0.6024], ["Be", 0.1568, 0.4233, 0.5701], ["O", 0.5587, 0.047, 0.5478], ["O", 0.716, 0.9913, 0.7334], ["O", 0.0722, 0.0698, 0.3706], ["O", 0.3759, 0.9019, 0.2546], ["O", 0.1341, 0.7588, 0.317], ["Al", 0.4127, 0.0973, 0.7314], ["Be", 0.2563, 0.2777, 0.5503], ["Be", 0.9869, 0.8993, 0.4827], ["Al", 0.1395, 0.0019, 0.7588], ["O", 0.1839, 0.2355, 0.2676], ["O", 0.674, 0.9781, 0.4606], ["Be", 0.7112, 0.2266, 0.3328], ["O", 0.2918, 0.4093, 0.5896], ["Be", 0.6392, 0.7719, 0.8257], ["Be", 0.0515, 0.8322, 0.3174], ["Be", 0.1166, 0.0716, 0.2667], ["Be", 0.5596, 0.3277, 0.8387], ["Be", 0.4205, 0.6876, 0.6558], ["Al", 0.9768, 0.4009, 0.3109], ["O", 0.1585, 0.6896, 0.4205], ["O", 0.2532, 0.0682, 0.7035], ["Be", 0.2045, 0.3332, 0.7489], ["Be", 0.2119, 0.0952, 0.3462], ["Be", 0.1361, 0.4412, 0.6686], ["O", 0.3468, 0.4715, 0.3361], ["O", 0.557, 0.2609, 0.7315], ["O", 0.1524, 0.3585, 0.4118], ["Be", 0.4663, 0.4909, 0.8134], ["Be", 0.3184, 0.1392, 0.6448], ["O", 0.8594, 0.595, 0.4257], ["O", 0.7401, 0.8116, 0.5668], ["O", 0.0334, 0.4897, 0.7038], ["O", 0.0361, 0.3656, 0.6163], ["Be", 0.2513, 0.8091, 0.8006], ["O", 0.9146, 0.8063, 0.3413], ["O", 0.7973, 0.8997, 0.8265], ["Al", 0.4659, 0.5541, 0.3915], ["O", 0.0177, 0.0193, 0.5229], ["O", 0.7877, 0.7622, 0.6774], ["Be", 0.0561, 0.5811, 0.5566], ["O", 0.8391, 0.694, 0.7791], ["O", 0.3175, 0.0277, 0.5237], ["Be", 0.9323, 0.9015, 0.6736], ["Be", 0.3103, 0.7271, 0.4313], ["Al", 0.813, 0.7154, 0.399], ["O", 0.6556, 0.0951, 0.2931], ["O", 0.4346, 0.164, 0.4336], ["Be", 0.4852, 0.5853, 0.727], ["Be", 0.9806, 0.7014, 0.7913], ["O", 0.9575, 0.2329, 0.3284], ["O", 0.3597, 0.4902, 0.7683], ["O", 0.3455, 0.2374, 0.348], ["Be", 0.649, 0.8149, 0.3533], ["Be", 0.8577, 0.989, 0.761], ["Be", 0.7467, 0.0474, 0.6732], ["Al", 0.0264, 0.1951, 0.3849], ["Be", 0.7137, 0.3568, 0.7524], ["O", 0.3804, 0.9129, 0.8424], ["Be", 0.3473, 0.7122, 0.5678], ["O", 0.3986, 0.8124, 0.6196], ["Be", 0.2549, 0.5478, 0.7805], ["O", 0.1235, 0.8411, 0.7893], ["O", 0.9586, 0.0142, 0.2716], ["Be", 0.0542, 0.2335, 0.8162], ["O", 0.8363, 0.1436, 0.2235], ["Be", 0.9677, 0.1334, 0.5166], ["O", 0.5051, 0.6378, 0.6185], ["Al", 0.5913, 0.4045, 0.6798], ["Be", 0.9909, 0.2151, 0.6511], ["O", 0.1285, 0.5259, 0.3416], ["O", 0.1739, 0.2026, 0.7897], ["Be", 0.5356, 0.9245, 0.4943], ["Al", 0.4735, 0.0395, 0.4055], ["O", 0.6626, 0.4334, 0.5118], ["Be", 0.2717, 0.9037, 0.3005], ["O", 0.6631, 0.1291, 0.3882], ["O", 0.9102, 0.1377, 0.7871], ["O", 0.2689, 0.5821, 0.6737], ["O", 0.7733, 0.2715, 0.4803], ["O", 0.6698, 0.9662, 0.625], ["O", 0.5953, 0.5403, 0.722], ["H", 0.3533, 0.8379, 0.2251], ["H", 0.1397, 0.454, 0.2405], ["H", 0.8428, 0.2216, 0.2034], ["H", 0.7196, 0.1092, 0.26], ["H", 0.8599, 0.8619, 0.8292], ["H", 0.0116, 0.1799, 0.9119], ["H", 0.8696, 0.6695, 0.9073], ["H", 0.8984, 0.3394, 0.8931]]}, "structure_after_r2scan": {"lattice_angstrom": [[11.0, 0.0, 0.0], [-5.5, 9.526, 0.0], [0.0, 0.0, 24.636]], "sites_fractional": [["Mo", 0.2031, 0.633, 0.0595], ["S", 0.8717, 0.2988, 0.9978], ["S", 0.8698, 0.3028, 0.1221], ["Mo", 0.3704, 0.9664, 0.0604], ["S", 0.0368, 0.6342, 0.9959], ["S", 0.0369, 0.6333, 0.1231], ["Mo", 0.2047, 0.1332, 0.061], ["S", 0.8703, 0.801, 0.997], ["S", 0.8699, 0.7988, 0.1237], ["Mo", 0.3706, 0.4664, 0.0599], ["S", 0.0378, 0.133, 0.9986], ["S", 0.0371, 0.1331, 0.1246], ["Mo", 0.537, 0.7993, 0.0596], ["S", 0.2032, 0.4654, 0.9966], ["S", 0.2054, 0.4685, 0.1235], ["Mo", 0.5372, 0.2995, 0.0604], ["S", 0.2045, 0.9677, 0.997], ["S", 0.2038, 0.9658, 0.1241], ["Mo", 0.7032, 0.6325, 0.0598], ["S", 0.3701, 0.2987, 0.9969], ["S", 0.3715, 0.3008, 0.124], ["Mo", 0.8693, 0.9661, 0.0611], ["S", 0.5368, 0.6324, 0.9961], ["S", 0.5372, 0.6331, 0.1232], ["Mo", 0.7031, 0.1318, 0.0604], ["S", 0.3705, 0.8004, 0.9963], ["S", 0.3699, 0.7986, 0.123], ["Mo", 0.8698, 0.4678, 0.0592], ["S", 0.5374, 0.1326, 0.9971], ["S", 0.5371, 0.1326, 0.124], ["Mo", 0.0373, 0.8004, 0.06], ["S", 0.7016, 0.4652, 0.9964], ["S", 0.704, 0.4669, 0.1234], ["Mo", 0.0382, 0.3006, 0.0611], ["S", 0.7044, 0.9662, 0.9967], ["S", 0.7014, 0.9644, 0.1239], ["Be", 0.7478, 0.6714, 0.7261], ["O", 0.5425, 0.8597, 0.3314], ["O", 0.9847, 0.6038, 0.6104], ["Be", 0.4247, 0.2888, 0.4017], ["O", 0.3705, 0.2971, 0.5141], ["Be", 0.7273, 0.6048, 0.8247], ["O", 0.4868, 0.4352, 0.4268], ["Al", 0.7995, 0.4547, 0.4747], ["Be", 0.4133, 0.0503, 0.5692], ["Be", 0.3316, 0.8993, 0.6588], ["Be", 0.2317, 0.5017, 0.3713], ["O", 0.3191, 0.1028, 0.8015], ["O", 0.7559, 0.3401, 0.5917], ["Be", 0.3057, 0.233, 0.8145], ["Be", 0.6731, 0.0129, 0.3448], ["Al", 0.9929, 0.1946, 0.2623], ["Be", 0.825, 0.0804, 0.8473], ["O", 0.173, 0.9922, 0.2993], ["O", 0.1089, 0.406, 0.7925], ["O", 0.1092, 0.303, 0.5218], ["O", 0.3913, 0.9816, 0.3437], ["O", 0.0387, 0.3847, 0.244], ["Be", 0.3708, 0.1696, 0.4922], ["O", 0.4328, 0.9608, 0.7252], ["O", 0.9677, 0.5714, 0.8143], ["Al", 0.9751, 0.4478, 0.7724], ["O", 0.4071, 0.3138, 0.6585], ["O", 0.8107, 0.6137, 0.8826], ["O", 0.974, 0.1903, 0.877], ["Be", 0.0208, 0.6773, 0.4555], ["Be", 0.5353, 0.9197, 0.5892], ["O", 0.1532, 0.3134, 0.6887], ["O", 0.3795, 0.0502, 0.6288], ["Be", 0.2967, 0.3296, 0.312], ["O", 0.3519, 0.6266, 0.4138], ["O", 0.0219, 0.8734, 0.629], ["Be", 0.7477, 0.1418, 0.444], ["Be", 0.4375, 0.529, 0.5773], ["Al", 0.6806, 0.6915, 0.62], ["O", 0.4864, 0.8002, 0.535], ["O", 0.7819, 0.9609, 0.3633], ["O", 0.9684, 0.5566, 0.5032], ["Be", 0.5901, 0.7369, 0.5342], ["Be", 0.513, 0.4439, 0.4936], ["Be", 0.2704, 0.3181, 0.6436], ["O", 0.5139, 0.5764, 0.5221], ["Be", 0.5259, 0.9404, 0.8494], ["Be", 0.4792, 0.9411, 0.301], ["O", 0.5316, 0.8296, 0.8145], ["O", 0.8076, 0.3741, 0.3196], ["O", 0.8349, 0.1189, 0.5492], ["O", 0.9013, 0.1346, 0.4454], ["O", 0.8532, 0.2106, 0.6828], ["O", 0.6918, 0.4431, 0.8142], ["O", 0.6352, 0.6828, 0.3745], ["Be", 0.6798, 0.2071, 0.8698], ["Be", 0.8167, 0.1825, 0.7461], ["Al", 0.0482, 0.0157, 0.5898], ["Be", 0.787, 0.96, 0.4354], ["Be", 0.1496, 0.3794, 0.4705], ["O", 0.8091, 0.3539, 0.8855], ["O", 0.4258, 0.3596, 0.8397], ["Be", 0.4017, 0.07, 0.8447], ["O", 0.0791, 0.8402, 0.4747], ["O", 0.502, 0.7354, 0.7116], ["O", 0.1791, 0.7849, 0.6774], ["O", 0.9679, 0.9723, 0.7351], ["Be", 0.0568, 0.753, 0.6388], ["O", 0.3802, 0.8947, 0.4552], ["Al", 0.529, 0.8801, 0.7459], ["O", 0.8024, 0.3017, 0.7733], ["Be", 0.8318, 0.4928, 0.8525], ["O", 0.5971, 0.6315, 0.831], ["O", 0.931, 0.0475, 0.6321], ["O", 0.6778, 0.0664, 0.8641], ["O", 0.7674, 0.4499, 0.6954], ["Be", 0.9209, 0.9607, 0.335], ["Be", 0.1827, 0.6579, 0.7044], ["O", 0.1977, 0.5905, 0.5527], ["Al", 0.8896, 0.4362, 0.648], ["O", 0.6534, 0.5166, 0.6148], ["Be", 0.6909, 0.4375, 0.5728], ["O", 0.5367, 0.1994, 0.8638], ["O", 0.2394, 0.687, 0.772], ["Be", 0.1253, 0.661, 0.3595], ["O", 0.8407, 0.8508, 0.4482], ["Be", 0.2395, 0.9114, 0.4829], ["Be", 0.7884, 0.9839, 0.5883], ["Al", 0.7324, 0.2005, 0.5475], ["O", 0.2068, 0.1676, 0.6032], ["Be", 0.1517, 0.4286, 0.572], ["O", 0.5503, 0.0511, 0.5477], ["O", 0.7117, 0.9977, 0.7338], ["O", 0.0667, 0.0766, 0.3729], ["O", 0.3645, 0.8983, 0.2541], ["O", 0.1264, 0.7602, 0.3171], ["Al", 0.4076, 0.1055, 0.7335], ["Be", 0.2531, 0.2811, 0.5527], ["Be", 0.9787, 0.904, 0.4818], ["Al", 0.1342, 0.0097, 0.7597], ["O", 0.1815, 0.2383, 0.2672], ["O", 0.6554, 0.9735, 0.4589], ["Be", 0.7049, 0.2264, 0.331], ["O", 0.2872, 0.4145, 0.5907], ["Be", 0.6349, 0.7818, 0.8278], ["Be", 0.0459, 0.8358, 0.3185], ["Be", 0.1142, 0.0747, 0.2685], ["Be", 0.5529, 0.3358, 0.8399], ["Be", 0.4146, 0.695, 0.6569], ["Al", 0.9723, 0.4015, 0.3103], ["O", 0.1484, 0.6868, 0.4206], ["O", 0.2489, 0.0763, 0.7049], ["Be", 0.1998, 0.3407, 0.7502], ["Be", 0.2055, 0.0994, 0.3491], ["Be", 0.1305, 0.4477, 0.67], ["O", 0.3415, 0.4751, 0.3355], ["O", 0.5502, 0.2696, 0.7336], ["O", 0.1472, 0.3649, 0.4122], ["Be", 0.4613, 0.5, 0.815], ["Be", 0.3117, 0.1443, 0.6457], ["O", 0.852, 0.5957, 0.4252], ["O", 0.7335, 0.8192, 0.5667], ["O", 0.0266, 0.4962, 0.7046], ["O", 0.0316, 0.3715, 0.6174], ["Be", 0.2467, 0.8178, 0.8012], ["O", 0.9101, 0.8104, 0.3426], ["O", 0.7926, 0.9099, 0.8296], ["Al", 0.4607, 0.5578, 0.3908], ["O", 0.0124, 0.0279, 0.5212], ["O", 0.7828, 0.7703, 0.6774], ["Be", 0.0483, 0.5842, 0.5566], ["O", 0.8343, 0.7011, 0.7787], ["O", 0.3081, 0.0304, 0.5243], ["Be", 0.9273, 0.9096, 0.6737], ["Be", 0.3017, 0.7293, 0.4313], ["Al", 0.8059, 0.7172, 0.3992], ["O", 0.6483, 0.0937, 0.2914], ["O", 0.4281, 0.1665, 0.4341], ["Be", 0.4801, 0.5933, 0.7277], ["Be", 0.9758, 0.7095, 0.7915], ["O", 0.9569, 0.237, 0.3298], ["O", 0.355, 0.4987, 0.7698], ["O", 0.34, 0.2412, 0.3489], ["Be", 0.6428, 0.8147, 0.351], ["Be", 0.8539, 0.9984, 0.7614], ["Be", 0.7411, 0.0543, 0.6735], ["Al", 0.0171, 0.1988, 0.3898], ["Be", 0.7077, 0.3637, 0.7528], ["O", 0.3747, 0.9213, 0.8437], ["Be", 0.3404, 0.7168, 0.5683], ["O", 0.3916, 0.8189, 0.62], ["Be", 0.25, 0.5563, 0.7819], ["O", 0.1184, 0.8495, 0.7903], ["O", 0.9566, 0.0168, 0.273], ["Be", 0.0482, 0.2424, 0.8173], ["O", 0.8373, 0.1414, 0.2224], ["Be", 0.9593, 0.1434, 0.5106], ["O", 0.4993, 0.6447, 0.6198], ["Al", 0.5853, 0.4118, 0.6803], ["Be", 0.9831, 0.2203, 0.651], ["O", 0.1241, 0.5296, 0.3398], ["O", 0.1675, 0.2102, 0.7915], ["Be", 0.5234, 0.9252, 0.4942], ["Al", 0.4677, 0.0421, 0.4058], ["O", 0.6561, 0.4377, 0.5121], ["Be", 0.2649, 0.9057, 0.3019], ["O", 0.6564, 0.1303, 0.3863], ["O", 0.9044, 0.146, 0.7882], ["O", 0.2626, 0.5893, 0.6743], ["O", 0.7617, 0.2717, 0.4791], ["O", 0.6644, 0.9753, 0.6247], ["O", 0.59, 0.5483, 0.7224], ["H", 0.3326, 0.8166, 0.2318], ["H", 0.1374, 0.4524, 0.2414], ["H", 0.8427, 0.2218, 0.2044], ["H", 0.7104, 0.1033, 0.2592], ["H", 0.8579, 0.8757, 0.8336], ["H", 0.0104, 0.184, 0.9117], ["H", 0.8865, 0.6942, 0.8996], ["H", 0.8914, 0.349, 0.8951]]}, "definitions": "The barrier for holes is the channel's valence edge less the insulator's, and that for electrons is the insulator's conduction edge less the channel's. By our own rule, the glass's valence edge passes over one filled level for every 20 anions, which in oxides usually puts it 0.2 to 0.7 eV under the highest, and with nitrogen can put it further. Its conduction edge passes over up to as many empty levels that are spread over fewer than ten atoms.", "run_times": ["r²SCAN and HSE06 on the channel in our DFT code, 2 runs (3 to 12 atoms): 8 to 30 s each on 16 vCPUs (AMD EPYC, Intel Xeon).", "melt, quench and vibrations of the glass with PET-MAD, 6 runs (147 atoms): 2,526 to 6,368 s each on 4 vCPUs (AMD EPYC).", "r²SCAN relaxation of the glass in our DFT code, 6 runs (147 atoms): 114 to 233 s each on 16 vCPUs (AMD EPYC).", "levels of the glass in our DFT code, once with HSE06 and twice with dielectric-dependent PBE0, 6 runs (147 atoms): 139 to 283 s each on 16 vCPUs (AMD EPYC, Intel Xeon).", "melt and quench of the film with PET-MAD, 16 runs (180 atoms): 2,249 to 5,730 s each on 4 vCPUs (AMD EPYC, Intel Xeon).", "relaxation of the sheet on the film with PET-MAD and D3, 16 runs (216 atoms): 363 to 1,248 s each on 4 vCPUs (AMD EPYC).", "r²SCAN+rVV10 relaxation of the stack in our DFT code, 16 runs (216 atoms): 49 to 238 s each on 16 vCPUs (AMD EPYC, Intel Xeon)."]}